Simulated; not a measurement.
{"formula": "Sr4OI6", "space_group": "P6_3mc", "property": "infrared spectrum", "method": {"name": "r²SCAN+rVV10, from the harmonic vibrations at Γ and the Born charges, with the response to a field in r²SCAN", "program": "dft", "known_error": "In our tests of r²SCAN on 200 measured infrared and Raman lines of 41 crystals, half of the frequencies were within 1.6% and nine in ten within 7%, soft ones worst, but no intensity was compared with a measurement."}, "notes": ["By symmetry, the optical modes are 11E2, seen in Raman spectra alone; 7A1 + 10E1, seen in both Raman and infrared spectra; and 3A2 + 8B1 + 3B2, seen in neither.", "Only a few kinds of bond are examined in naming a mode's motion, so it may also stretch others.", "The lines are at their harmonic, transverse frequencies. Stability away from Γ wasn't calculated. Intensities are areas, averaged over directions and for a mole of the formula as it's written. A relative one has the largest as 100, and is null where symmetry forbids the line. Brackets give the direction of the field that is absorbed. Only the main shares of the kinetic energy are given.", "The values leave out spin–orbit coupling.", "The remaining notes are on the crystal's structure and ground state.", "The gap of a halide in r²SCAN+rVV10 is typically 25 to 35% too narrow, by our tests.", "With spin–orbit coupling a gap in r²SCAN+rVV10 is usually too narrow, so it needn't be nearer the real one than the gap without."], "caution": "The crystal's structure or ground state is in some doubt; see the notes after the results.", "values": {"infrared_active_lines": 17, "strongest_line_cm-1": 332, "its_intensity_km_per_mol": 1040, "total_intensity_km_per_mol": 2402, "highest_polar_longitudinal_frequency_cm-1": 369, "lines": [{"frequency_cm-1": 43, "symmetry": "E2", "relative_intensity": null, "raman_active": true, "kinetic_energy": "I 57%, Sr 43%"}, {"frequency_cm-1": 47, "symmetry": "E2", "relative_intensity": null, "raman_active": true, "kinetic_energy": "I 95%"}, {"frequency_cm-1": 49, "symmetry": "B2", "relative_intensity": null, "raman_active": false, "kinetic_energy": "I 97%"}, {"frequency_cm-1": 50, "symmetry": "E1 (⊥ c)", "relative_intensity": 1, "raman_active": true, "kinetic_energy": "I 95%"}, {"frequency_cm-1": 52, "symmetry": "E1 (⊥ c)", "relative_intensity": 0, "raman_active": true, "kinetic_energy": "I 63%, Sr 37%"}, {"frequency_cm-1": 53, "symmetry": "B1", "relative_intensity": null, "raman_active": false, "kinetic_energy": "I 77%, Sr 22%"}, {"frequency_cm-1": 58, "symmetry": "E2", "relative_intensity": null, "raman_active": true, "kinetic_energy": "I 84%, Sr 16%"}, {"frequency_cm-1": 62, "symmetry": "A2", "relative_intensity": null, "raman_active": false, "kinetic_energy": "I 67%, Sr 33%"}, {"frequency_cm-1": 63, "symmetry": "E2", "relative_intensity": null, "raman_active": true, "kinetic_energy": "I 55%, Sr 44%"}, {"frequency_cm-1": 64, "symmetry": "B2", "relative_intensity": null, "raman_active": false, "kinetic_energy": "Sr 66%, I 34%"}, {"frequency_cm-1": 67, "symmetry": "B1", "relative_intensity": null, "raman_active": false, "kinetic_energy": "I 77%, Sr 22%"}, {"frequency_cm-1": 68, "symmetry": "A1 (∥ c)", "relative_intensity": 1, "raman_active": true, "kinetic_energy": "I 93%"}, {"frequency_cm-1": 70, "symmetry": "E2", "relative_intensity": null, "raman_active": true, "kinetic_energy": "I 95%"}, {"frequency_cm-1": 71, "symmetry": "A2", "relative_intensity": null, "raman_active": false, "kinetic_energy": "I 71%, Sr 29%"}, {"frequency_cm-1": 72, "symmetry": "E1 (⊥ c)", "relative_intensity": 4, "raman_active": true, "kinetic_energy": "Sr 54%, I 46%"}, {"frequency_cm-1": 76, "symmetry": "E2", "relative_intensity": null, "raman_active": true, "kinetic_energy": "I 49%, Sr 49%"}, {"frequency_cm-1": 77, "symmetry": "E1 (⊥ c)", "relative_intensity": 9, "raman_active": true, "kinetic_energy": "I 83%, Sr 17%"}, {"frequency_cm-1": 78, "symmetry": "A1 (∥ c)", "relative_intensity": 0, "raman_active": true, "kinetic_energy": "I 98%"}, {"frequency_cm-1": 79, "symmetry": "B1", "relative_intensity": null, "raman_active": false, "kinetic_energy": "I 85%"}, {"frequency_cm-1": 85, "symmetry": "E1 (⊥ c)", "relative_intensity": 17, "raman_active": true, "kinetic_energy": "I 67%, Sr 32%"}, {"frequency_cm-1": 86, "symmetry": "A1 (∥ c)", "relative_intensity": 3, "raman_active": true, "kinetic_energy": "I 92%"}, {"frequency_cm-1": 90, "symmetry": "E2", "relative_intensity": null, "raman_active": true, "kinetic_energy": "I 72%, Sr 27%"}, {"frequency_cm-1": 93, "symmetry": "E1 (⊥ c)", "relative_intensity": 0, "raman_active": true, "kinetic_energy": "I 87%"}, {"frequency_cm-1": 95, "symmetry": "B1", "relative_intensity": null, "raman_active": false, "kinetic_energy": "I 99%"}, {"frequency_cm-1": 101, "symmetry": "A1 (∥ c)", "relative_intensity": 19, "raman_active": true, "kinetic_energy": "Sr 57%, I 41%"}, {"frequency_cm-1": 104, "symmetry": "A2", "relative_intensity": null, "raman_active": false, "kinetic_energy": "I 62%, Sr 38%"}, {"frequency_cm-1": 104, "symmetry": "E2", "relative_intensity": null, "raman_active": true, "kinetic_energy": "I 53%, Sr 47%"}, {"frequency_cm-1": 107, "symmetry": "B1", "relative_intensity": null, "raman_active": false, "kinetic_energy": "I 56%, Sr 43%"}, {"frequency_cm-1": 107, "symmetry": "E1 (⊥ c)", "relative_intensity": 19, "raman_active": true, "kinetic_energy": "I 58%, Sr 42%"}, {"frequency_cm-1": 113, "symmetry": "B2", "relative_intensity": null, "raman_active": false, "kinetic_energy": "I 69%, Sr 31%"}, {"frequency_cm-1": 114, "symmetry": "E1 (⊥ c)", "relative_intensity": 1, "raman_active": true, "kinetic_energy": "Sr 96%"}, {"frequency_cm-1": 119, "symmetry": "E2", "relative_intensity": null, "raman_active": true, "kinetic_energy": "Sr 67%, I 33%"}, {"frequency_cm-1": 120, "symmetry": "E1 (⊥ c)", "relative_intensity": 0, "raman_active": true, "kinetic_energy": "Sr 71%, I 29%"}, {"frequency_cm-1": 133, "symmetry": "A1 (∥ c)", "relative_intensity": 4, "raman_active": true, "kinetic_energy": "Sr 91%"}, {"frequency_cm-1": 135, "symmetry": "E2", "relative_intensity": null, "raman_active": true, "kinetic_energy": "Sr 94%"}, {"frequency_cm-1": 136, "symmetry": "B1", "relative_intensity": null, "raman_active": false, "kinetic_energy": "Sr 95%"}, {"frequency_cm-1": 174, "symmetry": "A1 (∥ c)", "relative_intensity": 0, "raman_active": true, "kinetic_energy": "Sr 99%"}, {"frequency_cm-1": 180, "symmetry": "B1", "relative_intensity": null, "raman_active": false, "kinetic_energy": "Sr 98%"}, {"frequency_cm-1": 332, "symmetry": "E1 (⊥ c)", "relative_intensity": 100, "raman_active": true, "kinetic_energy": "O 95%", "motion": "stretches Sr–O"}, {"frequency_cm-1": 338, "symmetry": "E2", "relative_intensity": null, "raman_active": true, "kinetic_energy": "O 96%", "motion": "stretches Sr–O"}, {"frequency_cm-1": 341, "symmetry": "A1 (∥ c)", "relative_intensity": 52, "raman_active": true, "kinetic_energy": "O 95%", "motion": "stretches Sr–O"}, {"frequency_cm-1": 342, "symmetry": "B1", "relative_intensity": null, "raman_active": false, "kinetic_energy": "O 95%", "motion": "stretches Sr–O"}]}, "structure": {"cell": {"a": 10.465, "c": 8.068}, "sites": [["Sr", "2b", "1/3", "2/3", 0], ["Sr", "6c", 0.2061, 0.7939, 0.3881], ["O", "2b", "1/3", "2/3", 0.2952], ["I", "6c", 0.1342, 0.8658, 0.01], ["I", "6c", 0.4649, 0.5351, 0.6948]], "relaxed_in": "r²SCAN+rVV10", "starting_structure": "a measured one from the Crystallography Open Database"}, "ground_state": {"method": "r²SCAN+rVV10", "program": "dft", "energy_above_hull_meV_per_atom": 0, "magnetic_order": "none"}, "notes_on_the_results": {"notes": ["The Born charges, as means over directions and each element's atoms, are 2.56 for Sr, −2.66 for O and −1.27 for I. A line's dipole needn't follow from the mean Born charges, since their principal values run from −1.55 to −0.93 for I.", "The remaining notes are on the crystal's structure and ground state.", "The ground state's band edges weren't searched for again with spin–orbit coupling, so its gap with that may be too wide."]}, "run_times": {"this_property": ["r²SCAN+rVV10 finite-difference Γ-point phonons with their ground state (22 atoms, 3×3×3 k-mesh): 3.3 min on 16 vCPUs (AMD EPYC).", "r²SCAN DFPT permittivity and Born charges with their ground state (22 atoms, 3×3×3 k-mesh, further k-points of its own for the field's response): 38 s on 16 vCPUs (AMD EPYC).", "Together these used 63 vCPU-minutes."]}}